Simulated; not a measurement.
{"formula": "BiTeSe", "space_group": "C2/m", "property": "effective masses", "method": {"name": "r²SCAN+rVV10 without spin–orbit coupling or phonons, as the bare bands' conductivity masses, averaged over each edge's carriers at 300 K", "program": "The DFT code and BoltzTraP2 26.3.1", "known_error": "In our tests on two lead chalcogenides, of whose gaps spin–orbit coupling takes much, masses without it were about four times the measured ones or more."}, "notes": ["A carrier's mass is the harmonic mean over directions.", "The distance to the next band is the least at one k-point, among the states within 0.1 eV of the edge.", "Coordinates of k are in the reciprocal axes of the conventional cell.", "The remaining notes are on the crystal's structure and ground state.", "The ground state's two gaps alone don't show whether spin–orbit coupling has inverted the bands.", "Without spin–orbit coupling, the gap in r²SCAN+rVV10 of a compound of Pb, Bi or Po can be far wider than the real one, as it is in PbTe and Bi₂Te₃.", "With spin–orbit coupling a gap in r²SCAN+rVV10 is usually too narrow, unless the bands are inverted, so it needn't be nearer the real one than the gap without."], "caution": "Some of these results are doubtful; see the notes after them.", "structure": {"cell": {"a": 11.314, "b": 4.32, "c": 9.125, "beta": 123.33}, "sites": [["Bi", "4i", 0.2113, 0, 0.1636], ["Te", "4i", 0.1356, 0, 0.5383], ["Se", "4i", 0.4224, 0, 0.111]], "relaxed_in": "r²SCAN+rVV10", "starting_structure": "a calculated one from the Alexandria database"}, "values": {"electron_mass_mₑ": 0.21, "electron_masses_by_direction_mₑ": {"at 6° from a": 0.096, "along b": 0.49, "at 6° from the normal to the ab plane": 0.61}, "electron_mass_within_layers_mₑ": 0.54, "electron_density_of_states_mass_mₑ": 0.67, "effective_density_of_conduction_states_at_300_K_per_cm3": 1.4e+19, "conduction_bottom_at": "near k = (1, 0.34, −0.5)", "distance_to_the_next_conduction_band_eV": 0.5, "hole_mass_mₑ": 0.27, "hole_masses_by_direction_mₑ": {"along b": 0.14, "at 3° from the normal to the ab plane": 0.42, "at 3° from a": 0.76}, "hole_mass_within_layers_mₑ": 0.21, "hole_density_of_states_mass_mₑ": 0.59, "effective_density_of_valence_states_at_300_K_per_cm3": 1.1e+19, "valence_top_at": "zone-boundary point k = (1, 0, −0.5)", "distance_to_the_next_valence_band_eV": 0.22}, "ground_state": {"method": "r²SCAN+rVV10", "program": "dft", "energy_above_hull_meV_per_atom": 43, "magnetic_order": "none"}, "notes_on_the_results": {"notes": ["Spin–orbit coupling, which is left out, takes much of HSE06's gap, so the real masses may be far from these, and even several times lighter.", "The conduction band comes within 0.02 eV of its bottom at the zone-boundary point k = (1, 0, −0.5) too.", "HSE06 puts a band edge in another valley, so the masses may differ from these.", "With spin–orbit coupling HSE06 leaves little or no gap, so the real crystal may be a semimetal without these band edges."]}, "run_times": {"this_property": ["r²SCAN+rVV10 single point with band energies, 2 runs (6 atoms, 144 k-points): 11 s (bands at 1 k-point) and 25 s (bands at 86 k-points) on 4 vCPUs (AMD EPYC).", "r²SCAN+rVV10 single point with band energies, 4 runs (6 atoms, 144 k-points): from 9 s (bands at 281 k-points) to 12 s (bands at 320 k-points) on 16 vCPUs (AMD EPYC), summing to 41 s.", "BoltzTraP2, band interpolation and Boltzmann transport (6 atoms, 4 bands, 599 irreducible k-points): 8 s on 4 vCPUs (Intel Xeon).", "Together these used 14 vCPU-minutes."]}}